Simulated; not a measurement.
{"formula": "CuAs2O4", "space_group": "P4_2/mbc", "property": "relaxed structure and ground state", "method": {"name": "MS2", "program": "VASP 6.6.1", "in_general": "The crystal is relaxed with density functional theory in VASP, a plane-wave PAW code, using MS2, a meta-GGA functional, with spin. DFT starts from a learned potential's guess (PET-MAD or PET-OMat) where that lies near the starting structure, and from the starting structure too where the guess goes far. A few collinear magnetic orders are tried wherever a moment survives, and the relaxation keeps the starting symmetry unless such an order lowers it. All this is at 0 K, for perfectly ordered crystals, without zero-point energy, spin–orbit coupling, a Hubbard U or long-range dispersion forces. VASP gives the energies, forces and stresses, and our own optimiser moves the atoms and the cell, with the stress corrected for the finite cutoff. In our tests, runs on one structure settled in states up to 0.17 eV per atom apart, and volumes were up to 8% too small."}, "values": {"volume_Å3_per_atom": 15.08, "density_g_per_cm3": 4.36, "formation_energy_eV_per_atom": -1.115, "band_gap_eV": 1.95, "least_direct_gap_eV": 2.18, "magnetic_order": "ferromagnetic", "net_spin_moment_μB_per_formula_unit": 1.0, "largest_atomic_spin_moment_μB": 0.71}, "structure": {"cell": {"a": 8.749, "c": 5.515}, "sites": [["Cu", "4d", 0, 0.5, 0.25], ["As", "8h", 0.1578, 0.2073, 0], ["O", "8g", 0.2074, 0.7074, 0.25], ["O", "8h", 0.1233, 0.4059, 0]], "relaxed_in": "MS2", "starting_structure": "a measured one from the Crystallography Open Database", "before_relaxation": {"space_group": "P4_2/mbc", "cell": {"a": 8.592, "c": 5.573}, "sites": [["Cu", "4d", 0, 0.5, 0.25], ["As", "8h", 0.1613, 0.2008, 0], ["O", "8g", 0.2034, 0.7034, 0.25], ["O", "8h", 0.1246, 0.4029, 0]]}}, "measured": ["Measured at an unlisted temperature: a = 8.592 Å and c = 5.573 Å (Pertlik, Mineralogy and Petrology, 1975; COD 9009582). The relaxed volume is 2.6% larger. In the measured cell, the relaxed fractional coordinates put every atom within 0.07 Å of its measured place."], "notes_on_the_results": {"notes": ["Relaxed CuAs₂O₄: space group P4_2/mbc, 28 atoms in the primitive cell, 15.08 Å³ per atom, 4.36 g/cm³", "Neighbours: Cu has 6 O (4 at 1.93 and 2 at 2.57 Å). As has 3 O (1 at 1.76 and 2 at 1.81 Å) [AsO₃ trigonal pyramid]. O1 has 2 As at 1.81 Å (125° apart) and 1 Cu at 2.57 Å. O2 has 1 As at 1.76 Å and 2 Cu at 1.93 Å. The shortest Cu–Cu distance is 2.76 Å.", "The strongest bonds, judged by their lengths, form chains, and the shortest contact between those is Cu–O at 2.57 Å.", "Formation energy: −1.115 eV per atom, from fcc Cu (space group Fm-3m), grey As (space group R-3m) and O₂ molecules.", "Magnetism: ferromagnetic, with a net moment of 1.00 μB per formula unit (μ₀M = 0.110 T). The moments within atomic spheres, whose radii are about 0.4 of each atom's shortest bond and so grow with it, are Cu 0.71, O2 0.12 μB.", "This is the lowest state found from 11 collinear starts. On the structure relaxed from parallel spins, rougher runs with fewer k-points give the states these energies in meV per Cu, by the share of Cu–Cu pairs that are opposed: parallel, 0; none at 2.76 Å and all at 6.17 Å, +1.3; half at 2.76 Å and half at 6.17 Å, +2.8; half at 2.76 Å and none at 6.17 Å, +2.9; all at 2.76 Å and all at 6.17 Å, +7.6. With each relaxed and with the full k-points, the best other state lies 1.4 meV per Cu higher. The list leaves out further states, from +2.9 up.", "Band gap (MS2): 1.95 eV, from the top of the valence bands at M in the majority spin to the bottom of the conduction bands at A in the other. The least direct gap within one spin is 2.18 eV, at M."]}, "run_times": {"this_calculation": ["VASP, MS2 single point, 8 runs (28 atoms, light settings): from 7.8 min (12 k-points) to 32 min (12 k-points, spin-polarised) on 4 vCPUs, summing to 2.1 h.", "VASP, MS2 single point, 5 runs (56 atoms, spin-polarised, light settings): from 16 min (8 k-points) to 18 min (6 k-points) on 16 vCPUs (AMD EPYC), summing to 85 min.", "The learned potential PET-OMat, finite-difference Hessian to precondition DFT's relaxation, 5 runs: from 12 s (28 atoms) to 26 s (56 atoms) on 4 vCPUs (AMD EPYC), summing to 90 s.", "VASP, MS2 relaxation, 2 runs (28 atoms, spin-polarised, 5 steps): 40 min (16 k-points) and 57 min (54 k-points) on 16 vCPUs (AMD EPYC).", "VASP, MS2 relaxation, 3 runs (spin-polarised): from 33 min (28 atoms, 64 k-points, 5 steps) to 2.0 h (56 atoms, 32 k-points, 4 steps) on 32 vCPUs, summing to 3.4 h.", "VASP, MS2 single point with band energies (28 atoms, 64 k-points, bands at 35 k-points, spin-polarised): 46 min on 16 vCPUs (AMD EPYC).", "Together these used 178 vCPU-hours."]}}